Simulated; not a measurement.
{"formula": "Ca2CdSnBr8", "space_group": "P2/m", "property": "orbital make-up of the electronic states", "method": {"name": "r²SCAN+rVV10, with Löwdin's projections of the states", "program": "our DFT code", "known_error": "In our tests on 61 crystals, our DFT code and VASP agreed within 0.05 eV on a centre and 1 point on a share nine times in ten, but another choice of orbitals often changes a share by 10 to 60% of itself, and typically moves a centre by 0.1 eV, or by 0.3 for an early metal's d and 0.7 for a metal's p."}, "notes": ["Our DFT code projects the states on free atoms' orbitals, made orthogonal by Löwdin's method, and our own script averages over energy, so counts and shares are approximate.", "A shell's centre is the mean energy of the middle 80% of its filled states, over all its element's atoms, and its marks are the means around their 10% and 90% points. Its count includes its share of the bonds, so a formally empty shell has one too.", "In our tests against measurement (in arXiv:1505.05245 and arXiv:2007.11150), r²SCAN put the d states of Zn and Cd 1.6 to 3.2 eV too high.", "Energies are from the valence-band top, and states are counted down to −17 eV. A shell may have gaps between its marks, so its centre is a mean and needn't be a level. Weight in a distant band can pull a mark far out, and the centre too.", "The shares of the highest filled and the lowest empty state are means over any states that are degenerate with them. Those within 0.3 eV can differ, since a flatter band nearby can outweigh that state.", "The empty d shell of Ca is projected on for the shares, and not for the counts.", "The d shell of Ca is wide enough to take in part of the neighbours' states, so its weight in the filled states can be too high.", "These states are calculated without spin–orbit coupling, which would split Br 4p and Sn 5p.", "The remaining notes are on the crystal's structure and ground state.", "The gap of a halide in r²SCAN+rVV10 is typically 25 to 35% too narrow, by our tests."], "caution": "Some of these results are doubtful; see the notes after them.", "structure": {"cell": {"a": 6.476, "b": 8.583, "c": 6.865, "beta": 90.07}, "sites": [["Ca", "2i", 0, 0.2436, 0], ["Cd", "1g", 0.5, 0, 0.5], ["Sn", "1h", 0.5, 0.5, 0.5], ["Br", "2m", 0.2523, 0, 0.8386], ["Br", "2n", 0.2412, 0.5, 0.854], ["Br", "4o", 0.2557, 0.2342, 0.3474]], "relaxed_in": "r²SCAN+rVV10", "starting_structure": "a calculated one from the Alexandria database"}, "values": {"filled_shells": {"Cd 4d": {"electrons_per_atom": 10.0, "centre_eV": -8.1, "lower_mark_eV": -8.2, "upper_mark_eV": -8.0}, "Sn 5s": {"electrons_per_atom": 2.0, "centre_eV": -4.92, "lower_mark_eV": -7.2, "upper_mark_eV": -0.3}, "Sn 5p": {"electrons_per_atom": 1.4, "centre_eV": null, "lower_mark_eV": null, "upper_mark_eV": -2.4}, "Br 4p": {"electrons_per_atom": 5.6, "centre_eV": -2.31, "lower_mark_eV": -3.8, "upper_mark_eV": -1.3}}, "shares_within_0.3_eV_of_the_valence_band_top_percent": {"Br 4p": 68, "Sn 5s": 28, "Ca 3d": 2, "the rest": 2}, "shares_within_0.3_eV_of_the_conduction_band_bottom_percent": {"Br 4p": 19, "Ca 3d": 13, "Sn 5p": 4, "the rest": 63}, "shares_of_the_highest_filled_state_percent": {"Br 4p": 70, "Sn 5s": 28, "Ca 3d": 1, "the rest": 1}, "shares_of_the_lowest_empty_state_percent": {"Br 4p": 18, "Ca 3d": 14, "the rest": 68}}, "ground_state": {"method": "r²SCAN+rVV10", "program": "our DFT code", "energy_above_hull_meV_per_atom": 37, "magnetic_order": "none"}, "notes_on_the_results": {"notes": ["Part of Sn 5p lies far down, among the s bands, which pull its lower mark down to −14.6 eV, and can pull its centre too, which comes out at −4.58 eV, so neither is given as a value.", "The rest of the states lies in shells that aren't named, such as most elements' outer s, or in no orbital, as between the atoms. At the conduction-band bottom it is so large that the named shells are a poor description. Most metals' empty p shells aren't projected on, so their neighbours' counts and shares take in part of that weight."]}, "run_times": {"this_property": ["Our DFT code, r²SCAN+rVV10 single point with density of states, 2 runs (12 atoms, 48 k-points, 504-point k-mesh for the density of states): 41 to 43 s each on 16 vCPUs (Intel Xeon).", "Of these, the runs added for the analysis of the shells (methods run: r²SCAN+rVV10) used 11 vCPU-minutes.", "Of these, the runs added for the analysis of the band edges (methods run: r²SCAN+rVV10) used 11 vCPU-minutes.", "A calculation may also rest on runs that weren't added for it."]}}